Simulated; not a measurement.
{"formula": "Ba2PtZrO6", "space_group": "Fm-3m", "property": "point defect", "of": {"defect": "Zr vacancy"}, "method": {"name": "r²SCAN supercell at one k-point, searched from several starting structures in PBEsol, corrected for its size, and set against HSE06's band edges", "program": "VASP 6.6.1, with our DFT code for the band edges and the permittivity, and pydefect 0.10.1 for the correction", "known_error": "This sort of defect wasn't checked systematically, but donors' levels deeper than 0.1 eV were 0.4 eV from measured ones on average, and anion vacancies' 0.6 eV, and localised holes were up to 0.8 eV too deep; formation energies were 0.5 eV off for Schottky and Frenkel pairs, nearly all in halides, and a like calculation of neutral oxygen vacancies was 0.8 eV off."}, "notes": ["At a charge of −2 or above, the vacancy's holes can bond the anions around it in many ways. So further starting structures brought those anions together, or moved one towards the empty site. The most promising new structures, if any, were also relaxed in r²SCAN, and count where it finds them clearly lower. A still lower one isn't ruled out.", "The remaining notes are on the crystal's structure and ground state.", "In our tests on compounds of Rh, Ir, Pd, Pt or Au with oxygen or a halogen, the gap in r²SCAN was typically 30 to 50% narrower than HSE06's, which may itself be too wide.", "With spin–orbit coupling a gap in r²SCAN is usually too narrow, so it needn't be nearer the real one than the gap without."], "caution": "Some of these results are doubtful; see the notes after them.", "values": {"host_band_gap_eV": 3.31, "stable_charges": [-2, -3, -4], "further_charges_may_be_stable": true, "transition_levels": [{"charges": "-2/-3", "above_valence_band_eV": null, "below_conduction_band_eV": null}, {"charges": "-3/-4", "above_valence_band_eV": 1.2, "below_conduction_band_eV": 2.12, "kind": "hole localised at the defect"}], "formation_energy_with_fermi_level_at_valence_band_top_eV": {"-2": null, "-3": 6.98, "-4": 8.18}, "formation_energy_with_fermi_level_in_mid_gap_eV": 1.56, "growth_for_these_energies": {"favours_the_defect": "most", "chemical_potentials_from_elements_at_0_K_eV": {"Zr": -10.08}, "in_equilibrium_with": ["O₂ gas at 1000 K and 1 bar", "solid Ba₃Pt₂ZrO₉ (structure by analogy)", "solid Ba₅Pt₂O₉ from the Materials Project"]}, "opposite_growth": {"chemical_potentials_from_elements_at_0_K_eV": {"Zr": -9.1}, "in_equilibrium_with": ["elemental Pt", "solid BaZrO₃ from the Materials Project"], "adds_to_formation_energy_eV": 0.98}, "unpaired_electrons": {"-3": 1, "-4": 0}, "capture_of_a_carrier": {"charge_before": -3, "captures": "electron", "zero_phonon_line_eV": 2.12, "relaxation_energy_eV": 0.59, "mean_phonon_energy_meV": 75, "huang_rhys_factor": 7.9, "classical_barrier_to_nonradiative_capture_eV": 0.98, "emission_peak_if_radiative_eV": 1.52, "emission_width_at_300_K_eV": 0.52}}, "structure": {"cell": {"a": 8.211}, "sites": [["Ba", "8c", 0.25, 0.25, 0.25], ["Pt", "4a", 0, 0, 0], ["Zr", "4b", 0.5, 0.5, 0.5], ["O", "24e", 0.2464, 0, 0]], "relaxed_in": "r²SCAN", "starting_structure": "a calculated one from the Alexandria database"}, "ground_state": {"method": "r²SCAN", "program": "our DFT code", "energy_above_hull_meV_per_atom": 0, "magnetic_order": "none"}, "notes_on_the_results": {"notes": ["Charges from +2 to −4 were calculated, in a supercell of 60 atoms whose images lie 10.1 Å apart. There, at one mean-value k-point, away from Γ, VASP relaxed 37 defect structures with PBEsol, and then, with r²SCAN, the best at each charge that the defect held. A relaxation stops, often at its first step in the second functional, once it is predicted to gain under 4 meV more in the first or 8 meV in the second, and that gain is counted. One that runs out of steps may have up to 50 meV left. The size correction (after Kumagai and Oba) uses a static permittivity of 19.7.", "Aligned by the mean electrostatic potential, HSE06's valence-band top lies 0.90 eV below r²SCAN's, and its conduction-band bottom 0.47 eV above r²SCAN's, whose gap is 1.95 eV with the supercell's settings. These values leave out spin–orbit coupling, which narrows the ground state's gap by 0.12 eV. Unless it is said below, a deep level stays put while those edges move, so its depth changes by that edge's shift.", "The level (−2/−3) isn't given: a further hole may well be held like the one before it, but this method can't show how deeply. At the level (−3/−4) the hole is localised on and around one Pt (one with 6 O neighbours). Its energy is taken from the orbital that it empties, in the distorted cell with that orbital filled, since r²SCAN would spread it out, and moves with the valence-band top from r²SCAN to HSE06. It isn't known whether the defect can turn positive.", "At a charge of −4, its 6 nearest O (at first 2.08 Å away) move about 0.1 Å outwards. At a charge of −3 the defect has the localised hole. 43% of its orbital is on one Pt, with 37% in all on two O nearby. The Pt's 6 bonds to O, of 1.97 to 2.04 Å, shorten by between 0.00 and 0.07 Å.", "At a charge of −3 the defect can capture an electron from the conduction-band bottom, which frees 2.12 eV. The atoms then move, by 1.8 amu^½ Å in mass-weighted distance, and give 0.59 eV to phonons, so the emission peaks at 1.52 eV. Of that relaxation, 0.29 eV is the correction for the cell's size, mostly for the ions' polarisation beyond it. The motion and its forces are only those within the cell. By the forces that set off that motion, the phonons' mean energy is 75 meV, and so the Huang–Rhys factor is 7.9. That makes the band 0.50 eV wide at half its height in the cold, and 0.52 eV at 300 K. The two states' parabolas cross 0.98 eV up, which is the classical barrier to capture without light. Any error in HSE06's gap passes into these energies. Stiff modes rule the phonons' mean energy, so the Huang–Rhys factor is a lower bound. The electron is taken from its band's edge, though by this method it first traps itself in this crystal, by 0.40 eV, which would lower the zero-phonon line by as much. In our tests in GaN, this method's emission peaks were 0.15 to 0.9 eV too low.", "These further numbers aren't settled. States at a charge of 0, −1 and −2 aren't counted, since this method can't put a further, loosely held hole on the same footing as the trapped first one. If they are counted, then by r²SCAN's own states, at +2, +1, 0, −1, −2, −3 and −4, without the trapped one, (0/−1) lies 0.03 eV above the valence-band top, (−1/−2) lies 0.17 eV above the valence-band top and (−2/−3) lies 0.49 eV above the valence-band top. A carrier in a wide orbital is counted from its band edge there, and moves with it from r²SCAN to HSE06. The energy of so spread a hole depends on the cell. At its one k-point, the perfect crystal's highest filled level lies 0.04 eV below the valence-band top.", "By this method a hole also traps itself in the perfect crystal, by perhaps 0.27 eV, so no more than the rest of its depth binds it to the defect. Whether a charge more positive than −2 is stable isn't known, since that turns on an energy that this method can't give.", "These numbers aren't settled, and are only for information. With the Fermi level at the valence-band top, the formation energy came out at 6.41 eV or less at a charge of 0, 6.49 eV or less at −1 and 6.73 eV or less at −2. A bound isn't a run's energy, but that of the next charge with a weakly bound carrier added.", "O₂ is taken as no richer than at 1000 K and 1 bar, and all else is at 0 K. With the Fermi level less than 1.27 eV below the conduction-band bottom its energy is below zero, so it would form until it had pushed the Fermi level back.", "The size correction reaches 2.6 eV, so the energy at a charge of −4 is less sure. In such a compound of Pt, HSE06's gap may be too wide as well as too narrow, and the levels' depths err with it. The edges' error also passes into the formation energies of charged states, and of those with a shallow or localised carrier."]}, "run_times": {"this_property": ["Our DFT code, HSE06 single point (10 atoms, 4×4×4 k-mesh): 10 s on 16 vCPUs (AMD EPYC).", "Our DFT code, r²SCAN single point with band energies (10 atoms, 5×5×5 k-mesh, bands at 4 k-points): 10 s on 4 vCPUs (Intel Xeon).", "Our DFT code, r²SCAN DFPT Γ-point phonons, permittivity and Born charges with their ground state (10 atoms, 5×5×5 k-mesh, further k-points of its own for the field's response): 25 s on 16 vCPUs (AMD EPYC).", "pydefect, finite-size charge corrections, 37 runs: 1 to 3 s each on 4 vCPUs (AMD EPYC), summing to 86 s.", "Its runs, timed or not, include those on the perfect crystal, and any on an element, but not those behind its hull of competing phases."]}}